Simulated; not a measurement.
{"formula": "LiPdPaS3", "space_group": "Cmcm", "property": "band gap", "method": {"name": "HSE06, without phonons or spin–orbit coupling, but for the values that name the coupling", "program": "dft", "known_error": "In our three tests on gaps that end in an empty f level, HSE06 without spin–orbit coupling lay 0 to 1.1 eV above the measured optical gap."}, "notes": ["HSE06's band edges were sought on its k-mesh, at points where the ground state's bands lie at or near their edges, and where its own levels pointed to a narrower gap. So a place that symmetry doesn't fix is usually taken from those bands, and is only rough.", "The change that spin–orbit coupling makes to the gap is from HSE06 made self-consistent with it.", "Coordinates of k are in the reciprocal axes of the conventional cell.", "The remaining notes are on the crystal's structure and ground state.", "Few compounds of Pa have been made, so a missing competing phase is likelier than usual."], "structure": {"cell": {"a": 3.919, "b": 12.175, "c": 10.129}, "sites": [["Li", "4c", 0, 0.2599, 0.25], ["Pd", "4c", 0, 0.5308, 0.25], ["Pa", "4a", 0, 0, 0], ["S", "4c", 0, 0.9082, 0.25], ["S", "8f", 0, 0.3581, 0.5568]], "relaxed_in": "r²SCAN+rVV10", "starting_structure": "a calculated one from the Alexandria database"}, "values": {"band_gap_eV": 1.59, "gap_type": "indirect", "valence_top_at": "Γ", "conduction_bottom_at": "near k = (0.33, 1, 0)", "least_direct_gap_eV": 1.83, "least_direct_gap_at": "zone-boundary point k = (0, 1, 0)", "band_gap_with_spin_orbit_eV": 1.45, "least_direct_gap_with_spin_orbit_eV": 1.69}, "ground_state": {"method": "r²SCAN+rVV10", "program": "dft", "energy_above_hull_meV_per_atom": 50, "band_gap_eV": 0.83, "band_gap_with_spin_orbit_eV": 0.65, "magnetic_order": "none"}, "run_times": {"this_property": ["HSE06 single point with band energies (12 atoms, 96 k-points, bands at 2 k-points): 2.2 min on 16 vCPUs (Intel Xeon).", "HSE06 single point (12 atoms, 24 k-points): 16 s on 16 vCPUs (AMD EPYC).", "HSE06+SOC single point (12 atoms, 24 k-points): 3.5 min on 16 vCPUs (AMD EPYC).", "Together these used 95 vCPU-minutes."]}}